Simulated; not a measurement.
{"formula": "Am(HF)(BF4)2F", "space_group": "P2_1/m", "property": "orbital make-up of the electronic states", "method": {"name": "r²SCAN, with Löwdin's projections of the states", "program": "our DFT code", "known_error": "In our tests on 61 crystals, our DFT code and VASP agreed within 0.05 eV on a centre and 1 point on a share nine times in ten, but another choice of orbitals often changes a share by 10 to 60% of itself, and typically moves a centre by 0.1 eV, or by 0.3 for an early metal's d and 0.7 for a metal's p."}, "notes": ["Our DFT code projects the states on free atoms' orbitals, made orthogonal by Löwdin's method, and our own script averages over energy, so counts and shares are approximate.", "A shell's centre is the mean energy of the middle 80% of its filled states, over all its element's atoms, and its marks are the means around their 10% and 90% points. Its count includes its share of the bonds, so a formally empty shell has one too.", "What a shell has below the lowest energy that is counted, as in the 2s bands of N, O and F, is left out, so its count can be short.", "Energies are from the valence-band top, and states are counted down to −12 eV. A shell may have gaps between its marks, so its centre is a mean and needn't be a level. Weight in a distant band can pull a mark far out, and the centre too.", "In reality the 5f states of Am are much changed by spin–orbit coupling and by correlation, which are left out, so their figures are only a rough guide.", "The shares of the highest filled and the lowest empty state are means over any states that are degenerate with them. Those within 0.3 eV can differ, since a flatter band nearby can outweigh that state.", "The rest of the states lies in shells that aren't named, such as most elements' outer s, or in no orbital, as between the atoms. Most metals' empty p shells aren't projected on, so their neighbours' counts and shares take in part of that weight.", "The d shell of Am is wide enough to take in part of the neighbours' states, so its weight in the filled states can be too high.", "The remaining notes are on the crystal's structure and ground state.", "Nearly all the compounds of Am from which the hull is built are copies of like elements' compounds, so a missing competing phase is likelier than usual.", "A partly filled 5f shell has several states in r²SCAN, and a calculation can end in one that is up to 0.1 eV per atom above the lowest, with another gap and another ranking of the magnetic orders. In our tests against measurement, r²SCAN bound trivalent americium too weakly, by about 0.8 eV for each Am atom, and tetravalent by 0.4. So it can make americium divalent where it really isn't.", "The ground state's moments on americium are the spins alone, without the orbital moments that spin–orbit coupling brings. In trivalent americium, the usual kind, the orbital moment cancels the spin, so americium may really have no moment.", "r²SCAN puts the filled 5f levels of americium too high and the empty ones too low, so the real gap may be much wider than r²SCAN's, as it was by 1.5 to 2 eV in our tests of three dioxides.", "The ground state's two gaps alone don't show whether spin–orbit coupling has inverted the bands.", "With spin–orbit coupling a gap in r²SCAN is usually too narrow, unless the bands are inverted, so it needn't be nearer the real one than the gap without.", "r²SCAN can choose the wrong magnetic order, or give one to a crystal that really has none."], "caution": "The crystal's structure or ground state is in some doubt; see the notes after the results.", "values": {"filled_shells": {"Am 6d": {"electrons_per_atom": 0.9, "centre_eV": -5.9, "lower_mark_eV": -8.6, "upper_mark_eV": -4.1}, "Am 5f": {"electrons_per_atom": 6.1, "centre_eV": -0.49, "lower_mark_eV": -2.1, "upper_mark_eV": -0.1}, "B 2p": {"electrons_per_atom": 0.8, "centre_eV": -7.65, "lower_mark_eV": -8.3, "upper_mark_eV": -6.3}, "H 1s": {"electrons_per_atom": 0.3, "centre_eV": -8.86, "lower_mark_eV": -9.7, "upper_mark_eV": -7.6}, "F 2p": {"electrons_per_atom": 5.5, "centre_eV": -5.18, "lower_mark_eV": -8.3, "upper_mark_eV": -3.5}}, "shares_within_0.3_eV_of_the_valence_band_top_percent": {"Am 5f": 95, "F 2p": 4, "the rest": 1}, "shares_within_0.3_eV_of_the_conduction_band_bottom_percent": {"Am 5f": 94, "F 2p": 4, "the rest": 1}, "shares_of_the_highest_filled_state_percent": {"Am 5f": 91, "F 2p": 7, "Am 6d": 1, "the rest": 1}, "shares_of_the_lowest_empty_state_percent": {"Am 5f": 97, "F 2p": 1, "the rest": 1}, "other_spins_edge_below_the_valence_band_top_eV": 3.25, "other_spins_edge_above_the_conduction_band_bottom_eV": 2.58, "top_and_bottom_have_opposite_spins": false}, "structure": {"cell": {"a": 7.133, "b": 5.956, "c": 8.675, "beta": 113.04}, "sites": [["Am", "2e", 0.2338, 0.25, 0.1538], ["B", "2e", 0.4267, 0.25, 0.8095], ["B", "2e", 0.7418, 0.25, 0.5502], ["H", "2e", 0.9445, 0.25, 0.3597], ["F", "2a", 0, 0, 0], ["F", "2e", 0.2823, 0.25, 0.8841], ["F", "2e", 0.3365, 0.25, 0.6402], ["F", "2e", 0.5755, 0.25, 0.3958], ["F", "2e", 0.9225, 0.25, 0.5234], ["F", "2e", 0.9476, 0.25, 0.2496], ["F", "4f", 0.2644, 0.5583, 0.3583], ["F", "4f", 0.447, 0.5583, 0.1306]], "relaxed_in": "r²SCAN", "starting_structure": "a guess, made by putting other elements into another crystal's structure, with its cell estimated from like compounds, by learned potentials and a fit to DFT's volumes"}, "ground_state": {"method": "r²SCAN", "program": "our DFT code", "energy_above_hull_meV_per_atom": 0, "magnetic_order": "ferromagnetic", "kind_of_order_is_decided_in_this_method": false}, "notes_on_the_results": {"notes": ["The remaining notes are on the crystal's structure and ground state.", "The magnetic order is undecided, since the lowest states are too close to rank with confidence."]}, "run_times": {"this_property": ["Our DFT code, r²SCAN single point with density of states (28 atoms, 100 k-points, 630-point k-mesh for the density of states, spin-polarised): 81 s on 16 vCPUs (AMD EPYC)."]}}